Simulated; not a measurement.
{"formula": "C13H16N4O4S", "space_group": "P-1", "property": "Bader charges", "method": {"name": "r²SCAN+rVV10, with Bader's analysis of the density", "program": "our DFT code", "known_error": "In our tests on over 100 crystals, our DFT code's and VASP's mean charges of an element differed by 0.01 e in the median, and by about 0.3 e at most, in perchlorates, where our DFT code's match a calculation with all the electrons."}, "notes": ["Sites are numbered by element in the order of the structure's list, and are given only where an element's atoms differ by 0.05 e or more.", "A Bader charge is not an oxidation state: in a salt it's usually smaller, and in an alloy it also counts how the atoms share the space.", "Our own script averages the atoms' charges, and gives any maximum of the density on a bond between two like atoms of a non-metal or metalloid to those atoms."], "caution": "The crystal's structure or ground state is in some doubt; see the notes after the results.", "structure": {"cell": {"a": 4.866, "b": 9.352, "c": 16.034, "alpha": 82.5, "beta": 81.92, "gamma": 85.89}, "sites": [["C", "2i", 0.0622, 0.3356, 0.29], ["C", "2i", 0.1276, 0.5353, 0.1681], ["C", "2i", 0.1803, 0.4801, 0.256], ["C", "2i", 0.2108, 0.3685, 0.4263], ["C", "2i", 0.226, 0.1939, 0.167], ["C", "2i", 0.2458, 0.2174, 0.2502], ["C", "2i", 0.3174, 0.6456, 0.0278], ["C", "2i", 0.3238, 0.5458, 0.3045], ["C", "2i", 0.4051, 0.0935, 0.1279], ["C", "2i", 0.3724, 0.9623, 0.7442], ["C", "2i", 0.4446, 0.1372, 0.2943], ["C", "2i", 0.445, 0.6898, 0.2839], ["C", "2i", 0.3946, 0.9818, 0.8273], ["H", "2i", 0.0694, 0.255, 0.1329], ["H", "2i", 0.0599, 0.7756, 0.5878], ["H", "2i", 0.2087, 0.7521, 0.0258], ["H", "2i", 0.1463, 0.6647, 0.7282], ["H", "2i", 0.2024, 0.5756, 0.9973], ["H", "2i", 0.1847, 1.0408, 0.5295], ["H", "2i", 0.2156, 0.0237, 0.7108], ["H", "2i", 0.3641, 0.7565, 0.3341], ["H", "2i", 0.3921, 0.0733, 0.0638], ["H", "2i", 0.359, 0.9087, 0.4963], ["H", "2i", 0.3911, 0.7437, 0.2239], ["H", "2i", 0.3286, 0.3211, 0.719], ["H", "2i", 0.5257, 0.655, -0.0067], ["H", "2i", 0.4607, 0.1514, 0.3593], ["H", "2i", 0.5366, 0.5734, 0.1327], ["H", "2i", 0.4736, 0.5302, 0.4209], ["O", "2i", 0.0142, 0.1431, 0.8302], ["O", "2i", 0.1054, 0.474, 0.8536], ["O", "2i", 0.2368, 0.9392, 0.5446], ["O", "2i", 0.2327, 0.1077, 0.9404], ["N", "2i", 0.0392, 0.3135, 0.3823], ["N", "2i", 0.2012, 0.0847, 0.8687], ["N", "2i", 0.3434, 0.5857, 0.1144], ["N", "2i", 0.3599, 0.4793, 0.3858], ["S", "2i", 0.2402, 0.3043, 0.5289]], "relaxed_in": "r²SCAN+rVV10", "starting_structure": "a measured one from the Crystallography Open Database"}, "values": {"mean_charges_e": {"C": 0.28, "H": 0.22, "O": -0.87, "N": -0.9, "S": -0.14}, "charges_of_unlike_sites_e": {"C1": 0.41, "C2": 1.55, "C3": 0.0, "C4": 0.87, "C5": -0.02, "C6": -0.04, "C7": 0.34, "C8": 0.38, "C9": 0.01, "C10": 0.0, "C11": -0.03, "C12": -0.01, "C13": 0.22, "H1": 0.08, "H2": 0.51, "H3": 0.06, "H4": 0.08, "H5": 0.05, "H6": 0.6, "H7": 0.11, "H8": 0.04, "H9": 0.14, "H10": 0.59, "H11": 0.07, "H12": 0.06, "H13": 0.04, "H14": 0.09, "H15": 0.51, "H16": 0.48, "O1": -0.49, "O2": -1.26, "O3": -1.22, "O4": -0.5, "N1": -1.29, "N2": 0.36, "N3": -1.32, "N4": -1.33}, "mean_basin_volumes_Å3": {"C": 9.2, "H": 5.2, "O": 17.2, "N": 11.8, "S": 33.3}}, "ground_state": {"method": "r²SCAN+rVV10", "program": "our DFT code", "energy_above_hull_meV_per_atom": 258, "magnetic_order": "none"}, "notes_on_the_results": {"notes": ["The remaining notes are on the crystal's structure and ground state.", "The crystal's relaxation moved far from the starting structure.", "Its volume ends 6% smaller than in the measured structure from which it began. The calculation leaves out thermal and zero-point expansion.", "In our tests on crystals of molecules, so narrow a gap in r²SCAN+rVV10 was typically 25 to 40% narrower than HSE06's, which may itself be too narrow."]}, "run_times": {"this_property": ["Our DFT code, r²SCAN+rVV10 single point with Bader charges (76 atoms, 56 k-points): 35 s on 16 vCPUs (AMD EPYC)."]}}